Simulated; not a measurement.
{"material": "amorphous Al₀.₉Ga₀.₁O₁.₅ on Si", "family": "amorphous insulators on silicon, germanium and other cubic channels", "design": {"channel": "Si", "host": "Al", "guest": "Ga", "share": 0.1, "nitrogen": 0}, "what": "one periodic stack of amorphous Al₀.₉Ga₀.₁O₁.₅ and Si(001), with two interfaces", "formula": "Al49Ga5O97Si88", "method": "A stack is periodic, with two abrupt interfaces on Si(001), and has no native oxide, interlayer, hydrogen or fixed charge. The insulator has just enough extra anions to take the electrons of the faces' cut bonds. The insulator was melted and quenched between the faces by the learned potential PET-MAD, with every mass set to 25 u, under restraints that keep the channel whole, its back bonds free of anions, the anions apart and the film unpolarised. Then r²SCAN relaxed it for up to about eight steps at one k-point, with the channel's inner planes held, and lined up the two sides by the potentials at their atoms. The insulator's edges are medians over 6 cells of the glass alone, which PET-MAD quenched and r²SCAN relaxed. They are from PBE0 with 1/ε∞ of exact exchange, in one snapshot of PET-MAD's zero-point and 300 K vibrations. The channel's edges are HSE06's at r²SCAN's lattice, with the valence edge raised as spin–orbit coupling raises r²SCAN's. The code is our DFT code, but for the channel's lattice and spin–orbit shift and the glass's ε∞, which are VASP's.", "check_against_measurements": {"summary": "This method failed its check, against internal photoemission from one group on 12 channels and photoemission from seven groups on silicon. Between channels, a change in the insulator's conduction edge over the channel's valence edge was 0.68 eV off (root mean square), where 0.5 was allowed and predicting no change gives 0.70. A change of insulator was 0.69 eV off for electrons, against 0.64, and 0.87 for holes, against 0.92. Without silica, both were about twice as far off as predicting no change. Against internal photoemission, the conduction edges of insulators other than silica lay 0.5 eV too low on silicon, on average, and 0.5 eV too high on germanium. Barriers for holes were 0.7 eV too high on average, and Al₂O₃'s and HfO₂'s on silicon 0.9 to 2.3 eV too high. Nine of the alloy channels weren't compared, SiGe among them. The channel's gap, which the barrier for electrons subtracts, is unchecked, as are the density, the permittivity and the bonds.", "properties": {}}, "caveats": ["The potential feels no long-range field, and it sets where the ions near the interface end up, and so the interface's dipole. Melting eight pairs again in r²SCAN moved their mean barriers by up to 0.7 eV, and the standard errors leave that out.", "A stack has a gap if r²SCAN gives it over 0.3 eV at its one k-point. The others are averaged in, and the mean is unsound if they are the majority.", "By our own rule, a cell is partly crystallised if its cations' strongest Bragg peak is over half a perfect crystal's. Glassy ones have 0.15 to 0.4 of it, and some lie between.", "The hybrid's gaps of these glasses can miss those of real films by about 2 eV either way. Silica's is 9.9 eV against a measured 8.9 (Afanas'ev and Stesmans, 2000)."], "why_null": "On silicon, melts by this potential put the conduction edges of Al₂O₃, AlN and ZrO₂ 0.9 to 1.7 eV below those from internal photoemission, so such melts' barriers are left null where the cations are mostly Al or mostly Zr.", "against_photoemission": "This very pair wasn't compared. In the check's Al₂O₃ on Si, the insulator's conduction edge over the channel's valence edge is 1.37 eV below the median of 4 series of measurements (whose values span 0.6 eV), and the barrier for holes is 1.87 eV above the median of 6 series of measurements (whose values span 1.0 eV). This design may miss by another amount.", "this_stack": {"electron_barrier_ev": null, "hole_barrier_ev": null, "r2scan_gap_at_one_k_point_ev": 0.628}, "mean_of_all_stacks": {"electron_barrier_ev": null, "hole_barrier_ev": null, "percent_with_a_gap": 80.0}, "partly_crystallised": false, "strongest_bragg_peak_of_the_cations": 0.225, "mean_atom_of_the_channel_faces": {"bonds_to_insulator_anions": 2.0, "bonds_to_insulator_cations": 0.0, "bonds_along_the_face": 0.0, "share_with_under_four_bonds": 0.0}, "largest_force_left_ev_angstrom": 0.033, "quench_ps": 14.4, "structure_from_learned_potential": {"lattice_angstrom": [[10.88, 0.0, 0.0], [0.0, 10.88, 0.0], [0.0, 0.0, 31.614]], "sites_fractional": [["Si", 0.0157, 0.028, 0.4318], ["Si", 0.2341, 0.2213, 0.4321], ["Si", 0.9971, 0.4637, 0.4343], ["Si", 0.2671, 0.7726, 0.4346], ["Si", 0.4733, 0.9777, 0.4284], ["Si", 0.7769, 0.273, 0.4276], ["Si", 0.5216, 0.5184, 0.4313], ["Si", 0.7253, 0.7266, 0.429], ["Si", 0.1323, 0.3669, 0.3876], ["Si", 0.3702, 0.1193, 0.3858], ["Si", 0.1225, 0.8767, 0.3907], ["Si", 0.3722, 0.6257, 0.3906], ["Si", 0.6263, 0.3764, 0.3873], ["Si", 0.8788, 0.1279, 0.3854], ["Si", 0.6215, 0.8718, 0.3867], ["Si", 0.8836, 0.6199, 0.3922], ["Si", 0.003, 0.2514, 0.343], ["Si", 0.2448, 0.996, 0.3439], ["Si", 0.9999, 0.7493, 0.3469], ["Si", 0.2513, 0.5005, 0.3458], ["Si", 0.4993, 0.2492, 0.3453], ["Si", 0.7493, 0.9995, 0.3449], ["Si", 0.4959, 0.7472, 0.3443], ["Si", 0.7542, 0.5021, 0.3453], ["Si", 0.125, 0.125, 0.3011], ["Si", 0.375, 0.375, 0.3011], ["Si", 0.125, 0.625, 0.3011], ["Si", 0.375, 0.875, 0.3011], ["Si", 0.625, 0.125, 0.3011], ["Si", 0.875, 0.375, 0.3011], ["Si", 0.625, 0.625, 0.3011], ["Si", 0.875, 0.875, 0.3011], ["Si", 0.0, 0.0, 0.2581], ["Si", 0.25, 0.25, 0.2581], ["Si", 0.0, 0.5, 0.2581], ["Si", 0.25, 0.75, 0.2581], ["Si", 0.5, 0.0, 0.2581], ["Si", 0.75, 0.25, 0.2581], ["Si", 0.5, 0.5, 0.2581], ["Si", 0.75, 0.75, 0.2581], ["Si", 0.125, 0.375, 0.2151], ["Si", 0.375, 0.125, 0.2151], ["Si", 0.125, 0.875, 0.2151], ["Si", 0.375, 0.625, 0.2151], ["Si", 0.625, 0.375, 0.2151], ["Si", 0.875, 0.125, 0.2151], ["Si", 0.625, 0.875, 0.2151], ["Si", 0.875, 0.625, 0.2151], ["Si", 0.0, 0.25, 0.1721], ["Si", 0.25, 0.0, 0.1721], ["Si", 0.0, 0.75, 0.1721], ["Si", 0.25, 0.5, 0.1721], ["Si", 0.5, 0.25, 0.1721], ["Si", 0.75, 0.0, 0.1721], ["Si", 0.5, 0.75, 0.1721], ["Si", 0.75, 0.5, 0.1721], ["Si", 0.125, 0.125, 0.1291], ["Si", 0.375, 0.375, 0.1291], ["Si", 0.125, 0.625, 0.1291], ["Si", 0.375, 0.875, 0.1291], ["Si", 0.625, 0.125, 0.1291], ["Si", 0.875, 0.375, 0.1291], ["Si", 0.625, 0.625, 0.1291], ["Si", 0.875, 0.875, 0.1291], ["Si", 0.9988, 0.9959, 0.0845], ["Si", 0.2543, 0.2501, 0.0854], ["Si", 0.0002, 0.5013, 0.0847], ["Si", 0.2531, 0.75, 0.0865], ["Si", 0.4971, 0.0013, 0.0852], ["Si", 0.7536, 0.2485, 0.0844], ["Si", 0.5068, 0.4916, 0.0861], ["Si", 0.7533, 0.7533, 0.085], ["Si", 0.1296, 0.3747, 0.0427], ["Si", 0.3815, 0.1315, 0.04], ["Si", 0.1314, 0.8733, 0.0419], ["Si", 0.3841, 0.623, 0.0467], ["Si", 0.6362, 0.3771, 0.0395], ["Si", 0.8723, 0.1181, 0.0399], ["Si", 0.623, 0.8766, 0.0429], ["Si", 0.8842, 0.6353, 0.0405], ["Si", 0.0203, 0.2297, 0.0014], ["Si", 0.2301, 0.0244, 0.001], ["Si", 0.039, 0.7289, 0.9952], ["Si", 0.2461, 0.5202, 0.0035], ["Si", 0.528, 0.2369, 0.995], ["Si", 0.7205, 0.0145, 0.9962], ["Si", 0.5229, 0.7253, 0.0024], ["Si", 0.7424, 0.5311, 0.9982], ["O", 0.5683, 0.4455, 0.5837], ["O", 0.3379, 0.9175, 0.73], ["O", 0.2485, 0.7039, 0.9047], ["O", 0.2974, 0.2716, 0.4755], ["Al", 0.2967, 0.4189, 0.6619], ["Al", 0.76, 0.8867, 0.9033], ["Al", 0.6204, 0.1361, 0.4976], ["O", 0.1921, 0.5315, 0.6801], ["O", 0.4892, 0.0428, 0.6536], ["O", 0.6291, 0.2699, 0.8295], ["Ga", 0.884, 0.5848, 0.6393], ["Al", 0.9286, 0.0609, 0.6573], ["O", 0.9574, 0.6501, 0.688], ["Al", 0.8781, 0.7623, 0.8458], ["O", 0.0057, 0.2052, 0.6615], ["O", 0.0684, 0.4708, 0.4797], ["O", 0.0708, 0.4742, 0.9047], ["O", 0.407, 0.2372, 0.5999], ["Al", 0.2023, 0.7342, 0.5339], ["Ga", 0.1069, 0.8105, 0.9031], ["O", 0.8012, 0.5349, 0.7419], ["O", 0.6683, 0.9678, 0.864], ["Al", 0.239, 0.7709, 0.7394], ["Ga", 0.3696, 0.933, 0.6742], ["Al", 0.8267, 0.911, 0.4995], ["O", 0.2057, 0.3207, 0.6324], ["O", 0.7567, 0.9392, 0.9541], ["Al", 0.0365, 0.4009, 0.8532], ["O", 0.4033, 0.5547, 0.7942], ["O", 0.4792, 0.9557, 0.5751], ["O", 0.7152, 0.5881, 0.6538], ["O", 0.7661, 0.7909, 0.4724], ["O", 0.9884, 0.017, 0.6049], ["O", 0.5668, 0.5112, 0.903], ["O", 0.5178, 0.0523, 0.4693], ["Al", 0.555, 0.3268, 0.7079], ["O", 0.1792, 0.7749, 0.6832], ["O", 0.2127, 0.7266, 0.4797], ["O", 0.1138, 0.6542, 0.7545], ["O", 0.0092, 0.7812, 0.9477], ["O", 0.8167, 0.4932, 0.9559], ["O", 0.2819, 0.1828, 0.8881], ["Al", 0.4447, 0.427, 0.9211], ["Al", 0.3374, 0.2644, 0.7461], ["Al", 0.8029, 0.9887, 0.8255], ["O", 0.7725, 0.0913, 0.6784], ["O", 0.1382, 0.6149, 0.9845], ["Al", 0.128, 0.9248, 0.8221], ["O", 0.3272, 0.4571, 0.8796], ["Al", 0.3006, 0.6619, 0.6658], ["Al", 0.6666, 0.5717, 0.5985], ["O", 0.0867, 0.6135, 0.5485], ["O", 0.3935, 0.9342, 0.8873], ["Al", 0.0793, 0.6427, 0.8085], ["O", 0.395, 0.7851, 0.6444], ["O", 0.2347, 0.047, 0.8045], ["O", 0.3756, 0.8734, 0.4454], ["Al", 0.8524, 0.3756, 0.7443], ["Al", 0.2194, 0.5411, 0.9125], ["Al", 0.0663, 0.5531, 0.7132], ["O", 0.6632, 0.6154, 0.82], ["Al", 0.792, 0.5427, 0.7984], ["Al", 0.4698, 0.5955, 0.748], ["O", 0.8428, 0.387, 0.8003], ["O", 0.6311, 0.6288, 0.9869], ["O", 0.6246, 0.6223, 0.4428], ["O", 0.9468, 0.436, 0.6359], ["Al", 0.1239, 0.4597, 0.5299], ["O", 0.1243, 0.1254, 0.4462], ["O", 0.267, 0.9716, 0.955], ["Al", 0.4145, 0.3423, 0.5029], ["Al", 0.9451, 0.6824, 0.5622], ["O", 0.0939, 0.3381, 0.5657], ["O", 0.7084, 0.0099, 0.5235], ["O", 0.5623, 0.4866, 0.7195], ["O", 0.1506, 0.9559, 0.8785], ["O", 0.9318, 0.1929, 0.7483], ["Al", 0.5573, 0.2822, 0.5871], ["O", 0.6071, 0.6992, 0.7402], ["O", 0.3183, 0.3137, 0.8], ["O", 0.7229, 0.2922, 0.7268], ["O", 0.3565, 0.6691, 0.7191], ["O", 0.2619, 0.9976, 0.6335], ["O", 0.2382, 0.1194, 0.5689], ["O", 0.1454, 0.5033, 0.8255], ["Al", 0.5182, 0.9209, 0.8512], ["Al", 0.3125, 0.4625, 0.8237], ["Al", 0.6303, 0.1269, 0.6509], ["O", 0.16, 0.8619, 0.562], ["Al", 0.6363, 0.7623, 0.7906], ["O", 0.9188, 0.6159, 0.8195], ["O", 0.8799, 0.3735, 0.4424], ["Al", 0.2556, 0.2798, 0.5791], ["O", 0.3815, 0.3556, 0.7024], ["Ga", 0.4387, 0.794, 0.588], ["O", 0.3679, 0.5379, 0.6315], ["O", 0.3115, 0.489, 0.9562], ["Al", 0.1521, 0.9959, 0.5897], ["O", 0.7674, 0.7223, 0.8882], ["O", 0.5914, 0.2817, 0.6556], ["O", 0.0571, 0.7677, 0.8446], ["O", 0.4676, 0.0529, 0.8151], ["O", 0.4757, 0.4646, 0.4765], ["Al", 0.7803, 0.2889, 0.8419], ["O", 0.532, 0.2485, 0.5283], ["O", 0.4974, 0.2138, 0.7478], ["O", 0.9435, 0.9862, 0.4741], ["O", 0.9713, 0.2863, 0.9579], ["O", 0.3182, 0.418, 0.5471], ["Al", 0.3645, 0.946, 0.786], ["O", 0.2366, 0.8252, 0.7931], ["Al", 0.7771, 0.139, 0.7328], ["O", 0.4984, 0.8391, 0.8006], ["O", 0.8839, 0.3711, 0.8768], ["O", 0.4461, 0.7712, 0.9624], ["O", 0.9634, 0.7541, 0.6165], ["Al", 0.8894, 0.8909, 0.5941], ["O", 0.1969, 0.2071, 0.7308], ["Al", 0.3969, 0.7851, 0.9115], ["O", 0.0069, 0.4037, 0.7248], ["O", 0.6247, 0.1254, 0.9831], ["O", 0.8204, 0.5922, 0.5799], ["Al", 0.6427, 0.9923, 0.5739], ["O", 0.896, 0.8269, 0.543], ["O", 0.5241, 0.7578, 0.8781], ["Al", 0.3824, 0.0752, 0.6042], ["O", 0.1247, 0.1272, 0.9902], ["O", 0.7085, 0.0658, 0.7757], ["Al", 0.9275, 0.412, 0.9296], ["Al", 0.2753, 0.033, 0.9044], ["O", 0.6478, 0.144, 0.5948], ["O", 0.4796, 0.3009, 0.9522], ["O", 0.0797, 0.2582, 0.8281], ["Al", 0.6834, 0.5877, 0.7086], ["O", 0.7287, 0.2151, 0.471], ["O", 0.8885, 0.9116, 0.8706], ["Al", 0.5754, 0.1579, 0.7952], ["Al", 0.9841, 0.1478, 0.8029], ["Al", 0.0462, 0.3265, 0.6213], ["O", 0.3373, 0.6798, 0.5591], ["Ga", 0.2468, 0.1922, 0.8336], ["Al", 0.4236, 0.5443, 0.5776], ["O", 0.7796, 0.8289, 0.8038], ["O", 0.5513, 0.6693, 0.5821], ["O", 0.8528, 0.1476, 0.8351], ["O", 0.9657, 0.9309, 0.6846], ["Al", 0.0232, 0.7915, 0.6705], ["Al", 0.0568, 0.2478, 0.7138], ["O", 0.9923, 0.989, 0.8], ["O", 0.7399, 0.9161, 0.6079], ["Al", 0.6281, 0.6351, 0.8775]]}, "structure_after_r2scan": {"lattice_angstrom": [[10.88, 0.0, 0.0], [0.0, 10.88, 0.0], [0.0, 0.0, 31.614]], "sites_fractional": [["Si", 0.0134, 0.0297, 0.4317], ["Si", 0.2305, 0.223, 0.432], ["Si", 0.9873, 0.4665, 0.4308], ["Si", 0.2652, 0.7732, 0.4341], ["Si", 0.4706, 0.9776, 0.4276], ["Si", 0.7725, 0.2723, 0.4259], ["Si", 0.5209, 0.5207, 0.4304], ["Si", 0.7232, 0.7286, 0.4284], ["Si", 0.1298, 0.3685, 0.3877], ["Si", 0.3684, 0.1212, 0.3863], ["Si", 0.1205, 0.8778, 0.3913], ["Si", 0.3701, 0.6263, 0.3908], ["Si", 0.6228, 0.377, 0.3869], ["Si", 0.8769, 0.1276, 0.3852], ["Si", 0.6202, 0.8733, 0.3867], ["Si", 0.8798, 0.6234, 0.3912], ["Si", 0.0022, 0.2507, 0.3428], ["Si", 0.2443, 0.9964, 0.344], ["Si", 0.0, 0.7502, 0.3463], ["Si", 0.2508, 0.5002, 0.3455], ["Si", 0.498, 0.2488, 0.3448], ["Si", 0.7488, 0.9989, 0.3445], ["Si", 0.4953, 0.7473, 0.3442], ["Si", 0.7527, 0.5017, 0.3448], ["Si", 0.125, 0.125, 0.3011], ["Si", 0.375, 0.375, 0.3011], ["Si", 0.125, 0.625, 0.3011], ["Si", 0.375, 0.875, 0.3011], ["Si", 0.625, 0.125, 0.3011], ["Si", 0.875, 0.375, 0.3011], ["Si", 0.625, 0.625, 0.3011], ["Si", 0.875, 0.875, 0.3011], ["Si", 0.0, 0.0, 0.2581], ["Si", 0.25, 0.25, 0.2581], ["Si", 0.0, 0.5, 0.2581], ["Si", 0.25, 0.75, 0.2581], ["Si", 0.5, 0.0, 0.2581], ["Si", 0.75, 0.25, 0.2581], ["Si", 0.5, 0.5, 0.2581], ["Si", 0.75, 0.75, 0.2581], ["Si", 0.125, 0.375, 0.2151], ["Si", 0.375, 0.125, 0.2151], ["Si", 0.125, 0.875, 0.2151], ["Si", 0.375, 0.625, 0.2151], ["Si", 0.625, 0.375, 0.2151], ["Si", 0.875, 0.125, 0.2151], ["Si", 0.625, 0.875, 0.2151], ["Si", 0.875, 0.625, 0.2151], ["Si", 0.0, 0.25, 0.1721], ["Si", 0.25, 0.0, 0.1721], ["Si", 0.0, 0.75, 0.1721], ["Si", 0.25, 0.5, 0.1721], ["Si", 0.5, 0.25, 0.1721], ["Si", 0.75, 0.0, 0.1721], ["Si", 0.5, 0.75, 0.1721], ["Si", 0.75, 0.5, 0.1721], ["Si", 0.125, 0.125, 0.1291], ["Si", 0.375, 0.375, 0.1291], ["Si", 0.125, 0.625, 0.1291], ["Si", 0.375, 0.875, 0.1291], ["Si", 0.625, 0.125, 0.1291], ["Si", 0.875, 0.375, 0.1291], ["Si", 0.625, 0.625, 0.1291], ["Si", 0.875, 0.875, 0.1291], ["Si", 0.9973, 0.9959, 0.0848], ["Si", 0.254, 0.2493, 0.0855], ["Si", 0.0001, 0.5011, 0.085], ["Si", 0.2513, 0.7509, 0.087], ["Si", 0.4964, 0.0017, 0.0853], ["Si", 0.752, 0.2492, 0.0845], ["Si", 0.5054, 0.4924, 0.0864], ["Si", 0.7531, 0.7534, 0.0852], ["Si", 0.1268, 0.3727, 0.043], ["Si", 0.3785, 0.1293, 0.0395], ["Si", 0.1274, 0.8708, 0.042], ["Si", 0.3819, 0.6248, 0.0474], ["Si", 0.6322, 0.3766, 0.0395], ["Si", 0.8704, 0.1179, 0.0405], ["Si", 0.6221, 0.8766, 0.0432], ["Si", 0.8816, 0.6324, 0.0405], ["Si", 0.0177, 0.2277, 0.0019], ["Si", 0.2247, 0.0219, 0.0016], ["Si", 0.0352, 0.725, 0.9957], ["Si", 0.2438, 0.5194, 0.0056], ["Si", 0.5246, 0.2362, 0.9955], ["Si", 0.7182, 0.0161, 0.9972], ["Si", 0.5205, 0.7263, 0.0033], ["Si", 0.7371, 0.5307, 0.9988], ["O", 0.5645, 0.4438, 0.5852], ["O", 0.3286, 0.9178, 0.7306], ["O", 0.2419, 0.7056, 0.906], ["O", 0.2919, 0.2748, 0.4759], ["Al", 0.2889, 0.4187, 0.6628], ["Al", 0.7514, 0.8893, 0.9041], ["Al", 0.617, 0.1363, 0.4962], ["O", 0.1832, 0.5302, 0.6814], ["O", 0.4803, 0.0424, 0.6544], ["O", 0.621, 0.267, 0.8326], ["Ga", 0.8764, 0.5885, 0.6401], ["Al", 0.9211, 0.066, 0.6578], ["O", 0.9495, 0.6531, 0.6887], ["Al", 0.8685, 0.7647, 0.8463], ["O", 0.9981, 0.2111, 0.6618], ["O", 0.0524, 0.48, 0.4777], ["O", 0.0649, 0.472, 0.9073], ["O", 0.4029, 0.2338, 0.5994], ["Al", 0.1954, 0.7362, 0.5337], ["Ga", 0.101, 0.8114, 0.9044], ["O", 0.7897, 0.5364, 0.7431], ["O", 0.6579, 0.9703, 0.8646], ["Al", 0.2304, 0.7701, 0.7408], ["Ga", 0.36, 0.9331, 0.6748], ["Al", 0.8222, 0.9146, 0.4989], ["O", 0.2017, 0.3221, 0.6313], ["O", 0.754, 0.9424, 0.9544], ["Al", 0.0346, 0.3953, 0.8571], ["O", 0.3909, 0.5561, 0.7956], ["O", 0.4718, 0.9549, 0.5761], ["O", 0.7077, 0.5889, 0.6549], ["O", 0.7644, 0.7928, 0.4721], ["O", 0.9804, 0.0217, 0.6054], ["O", 0.5565, 0.5121, 0.9028], ["O", 0.5139, 0.051, 0.4692], ["Al", 0.5459, 0.3277, 0.7102], ["O", 0.17, 0.7735, 0.6848], ["O", 0.2103, 0.7292, 0.4798], ["O", 0.1051, 0.6526, 0.7563], ["O", 0.0015, 0.7764, 0.9478], ["O", 0.8075, 0.4936, 0.9554], ["O", 0.272, 0.1831, 0.8896], ["Al", 0.4366, 0.4268, 0.9226], ["Al", 0.328, 0.2683, 0.7482], ["Al", 0.7909, 0.9904, 0.8261], ["O", 0.7652, 0.094, 0.6793], ["O", 0.1371, 0.6118, 0.9824], ["Al", 0.1189, 0.9245, 0.8229], ["O", 0.3158, 0.4601, 0.8821], ["Al", 0.2924, 0.6612, 0.6671], ["Al", 0.6587, 0.5716, 0.5995], ["O", 0.0737, 0.6173, 0.5482], ["O", 0.3826, 0.9359, 0.8874], ["Al", 0.0678, 0.6398, 0.8103], ["O", 0.3847, 0.785, 0.6451], ["O", 0.225, 0.0482, 0.8049], ["O", 0.3742, 0.8729, 0.4452], ["Al", 0.8412, 0.3776, 0.746], ["Al", 0.2104, 0.5444, 0.9179], ["Al", 0.0569, 0.5548, 0.7142], ["O", 0.6515, 0.618, 0.8206], ["Al", 0.7797, 0.5438, 0.7996], ["Al", 0.4602, 0.5962, 0.7498], ["O", 0.8277, 0.3884, 0.8016], ["O", 0.6275, 0.6297, 0.9868], ["O", 0.6246, 0.623, 0.4431], ["O", 0.9474, 0.4439, 0.6347], ["Al", 0.0941, 0.4644, 0.5282], ["O", 0.1214, 0.1272, 0.4467], ["O", 0.2581, 0.9649, 0.9553], ["Al", 0.4113, 0.3458, 0.5019], ["Al", 0.9343, 0.688, 0.5625], ["O", 0.0885, 0.3437, 0.5648], ["O", 0.7032, 0.0121, 0.524], ["O", 0.5526, 0.4881, 0.7211], ["O", 0.141, 0.9564, 0.8789], ["O", 0.9234, 0.1934, 0.7491], ["Al", 0.5499, 0.2813, 0.5839], ["O", 0.5966, 0.7012, 0.7411], ["O", 0.3102, 0.3162, 0.8023], ["O", 0.7134, 0.2929, 0.729], ["O", 0.348, 0.6692, 0.7203], ["O", 0.2531, 0.9976, 0.6338], ["O", 0.2291, 0.122, 0.5698], ["O", 0.134, 0.5004, 0.8271], ["Al", 0.5078, 0.9227, 0.8523], ["Al", 0.3029, 0.4648, 0.8266], ["Al", 0.6208, 0.1288, 0.6518], ["O", 0.1517, 0.8625, 0.5628], ["Al", 0.6262, 0.7647, 0.7914], ["O", 0.9065, 0.6192, 0.8195], ["O", 0.8729, 0.375, 0.4412], ["Al", 0.2535, 0.2828, 0.5776], ["O", 0.3719, 0.3573, 0.704], ["Ga", 0.4295, 0.7927, 0.5887], ["O", 0.36, 0.5378, 0.6327], ["O", 0.311, 0.4875, 0.9586], ["Al", 0.1437, 0.9981, 0.5897], ["O", 0.757, 0.7254, 0.8882], ["O", 0.5821, 0.2807, 0.6591], ["O", 0.0482, 0.7676, 0.8454], ["O", 0.4563, 0.0548, 0.816], ["O", 0.4743, 0.4663, 0.4756], ["Al", 0.7729, 0.2887, 0.8439], ["O", 0.5295, 0.2495, 0.5269], ["O", 0.4874, 0.2182, 0.7504], ["O", 0.9406, 0.9886, 0.4743], ["O", 0.9633, 0.2836, 0.9588], ["O", 0.3268, 0.4156, 0.5488], ["Al", 0.3547, 0.9479, 0.7866], ["O", 0.2282, 0.8271, 0.7937], ["Al", 0.7679, 0.1399, 0.734], ["O", 0.4887, 0.8422, 0.8012], ["O", 0.8797, 0.3684, 0.878], ["O", 0.4455, 0.774, 0.9628], ["O", 0.9548, 0.7581, 0.6172], ["Al", 0.8815, 0.8957, 0.5946], ["O", 0.1863, 0.2146, 0.7325], ["Al", 0.3887, 0.7887, 0.9131], ["O", 0.9939, 0.4065, 0.7257], ["O", 0.6227, 0.1263, 0.983], ["O", 0.8117, 0.5958, 0.5809], ["Al", 0.6355, 0.9942, 0.5741], ["O", 0.887, 0.832, 0.5438], ["O", 0.5142, 0.7609, 0.8786], ["Al", 0.3745, 0.0746, 0.6049], ["O", 0.1222, 0.1264, 0.9887], ["O", 0.6966, 0.0674, 0.7765], ["Al", 0.9201, 0.4105, 0.9314], ["Al", 0.2648, 0.0333, 0.9058], ["O", 0.6392, 0.1458, 0.5957], ["O", 0.4768, 0.299, 0.952], ["O", 0.0726, 0.2556, 0.8297], ["Al", 0.6728, 0.5897, 0.7097], ["O", 0.7262, 0.2133, 0.4697], ["O", 0.8779, 0.9142, 0.8703], ["Al", 0.5653, 0.1598, 0.7972], ["Al", 0.9779, 0.1465, 0.8035], ["Al", 0.0428, 0.3302, 0.621], ["O", 0.327, 0.6786, 0.5606], ["Ga", 0.2412, 0.1913, 0.8348], ["Al", 0.4159, 0.5418, 0.5784], ["O", 0.7696, 0.8317, 0.8038], ["O", 0.5419, 0.6679, 0.5837], ["O", 0.8451, 0.1477, 0.8348], ["O", 0.9603, 0.9352, 0.6843], ["Al", 0.0152, 0.7945, 0.6713], ["Al", 0.0463, 0.252, 0.7147], ["O", 0.985, 0.9884, 0.7997], ["O", 0.7327, 0.9209, 0.609], ["Al", 0.6176, 0.638, 0.8788]]}, "definitions": "The barrier for holes is the channel's valence edge less the insulator's, and that for electrons is the insulator's conduction edge less the channel's. By our own rule, the glass's valence edge passes over one filled level for every 20 anions, which in oxides usually puts it 0.2 to 0.7 eV under the highest, and with nitrogen can put it further. Its conduction edge passes over up to as many empty levels that are spread over fewer than ten atoms.", "run_times": ["r²SCAN and HSE06 on the channel's crystal in our DFT code (8 atoms): 26 s on 16 vCPUs (Intel Xeon).", "melt, quench and vibrations of the glass with PET-MAD, 6 runs (125 atoms): 2,882 to 3,469 s each on 4 vCPUs (AMD EPYC).", "r²SCAN relaxation of the glass in our DFT code, 6 runs (125 atoms): 82 to 259 s each on 16 vCPUs (AMD EPYC).", "levels of the glass in our DFT code, once with HSE06 and twice with dielectric-dependent PBE0, 6 runs (125 atoms): 186 to 327 s each on 16 vCPUs (AMD EPYC).", "melt and quench of the insulator on the channel with PET-MAD, 10 runs (239 atoms): 1,036 to 1,414 s each on 16 vCPUs (AMD EPYC).", "r²SCAN relaxation of the stack in our DFT code, 10 runs (239 atoms): 105 to 224 s each on 16 vCPUs (Intel Xeon)."]}